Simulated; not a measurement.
{"material": "amorphous SiO₂/largely crystalline HfO₂ with an oxide layer of 75% Y and 25% Eu", "family": "dipole layers between amorphous silica and largely crystalline hafnia", "design": {"dopant": "Y", "codopant": "Eu", "share": 25}, "added_cations_1e14_per_cm2": {"Eu": 1.81, "Y": 5.44}, "method": "Learned potentials made this structure. NEP89 quenched the two films, and PET-MAD relaxed them, and then, with every mass set to 25 u, melted the middle of the stack at 5000 K, held it at 3200 K for 4.5 ps, cooled it to 1400 K in 9 ps and then to 100 K, and relaxed it. r²SCAN in VASP at 420 eV (PAW, Γ point, dipole correction) then relaxed it for up to 12 steps, towards 0.12 eV/Å. Atoms tagged 0 stayed where the potentials put them, and those tagged 2 moved as one body. A threshold shift is the vacuum step of a blank, which is the same stack with a layer of HfO₂, less this stack's. The learned potential is poor for open 4f shells, so it melted Y in place of Eu, and only the DFT relaxation tells the two apart. There Eu is trivalent, with its 4f electrons held in the core, so their levels are left out of the gap. Our DFT code has no PAW file of Eu, Gd or Yb with 4f in the core, so VASP calculated these cells. The undoped ones are our DFT code's.", "check_against_measurements": "This method missed its check: for six elements, differences between mean shifts were 0.32 V off, where 0.25 was allowed and predicting no change gives 0.44. That supports a large change's direction, and not its size. The other quantities are unchecked. No measured shift was compared for Eu. Measured with Y alone, in other stacks: −0.14 V for 0.1 nm of its oxide, and −0.22 V for 0.7 nm (Zheng et al., IEEE Transactions on Electron Devices, 2022).", "limits": "There is no silicon channel, gate metal or fixed charge, and the layer was put at the interface by hand. The potentials have no explicit long-range electrostatics. PET-MAD's energies favour large dipoles more than r²SCAN's do, so it probably exaggerates differences between layers. The slab's free faces can set its gap. The melt's height is fixed by an assumed volume for each oxide, which the added thickness mostly repeats.", "note": "This is one small glass. Its step scatters from glass to glass by 0.6 to 1.2 V, depending on the layer, so only the mean of many is a prediction. A state's shares are of its weight inside VASP's PAW spheres, and another division would give other shares.", "zero_of_the_shifts": "The blank only adds HfO₂ to HfO₂, which should shift nothing, yet its vacuum step lies 0.26 ± 0.05 V from that of the stack with no layer, for an unknown cause. So the zero of these shifts is unsure by about that much, and those from the blank were mostly more negative than the measured ones.", "threshold_shift_of_all_cells_V": {"mean": -0.601, "standard_error": 0.073, "cells": 128, "mean_from_the_stack_with_no_layer": -0.336}, "r2SCAN": {"vacuum_step_hafnia_less_silica_eV": -0.587, "slab_gap_eV": 3.97, "highest_filled_state_shares": {"O": 0.93, "Si": 0.0, "Hf": 0.07, "Y": 0.0, "Eu": 0.0}, "lowest_empty_state_shares": {"O": 0.18, "Si": 0.01, "Hf": 0.71, "Y": 0.07, "Eu": 0.03}, "threshold_shift_V": -0.44, "largest_force_left_eV_per_angstrom": 0.244, "dopants": {"Eu": {"effective_coordination_number": 5.18, "oxygen_bond_angstrom": 2.315, "share_of_its_oxygens_on_Si": 0.31, "share_of_its_oxygens_on_Hf": 0.85}, "Y": {"effective_coordination_number": 5.36, "oxygen_bond_angstrom": 2.277, "share_of_its_oxygens_on_Si": 0.43, "share_of_its_oxygens_on_Hf": 0.52}}, "Si_O_Si_bridges": 42, "oxygens_on_one_Si": 12, "O_O_bonds": 0}, "structure_from_the_learned_potentials": {"cell_angstrom": [10.5, 10.5, 29.0], "elements": "O Si O Si O O O O O O Si O Si O O O O Si O Si O O O Si O O Si O O O O Si Si Si O O Si O Si O O O O O O O Si Si Si O Si O Si Si O Si O O O O Si O Si Si O O O O O O Si O O Hf O O O O O O O Hf O O Hf O O Hf Hf Hf Hf O O O O O Hf O O O O O Hf O Hf Hf Hf O Hf O Hf Hf O O O Hf O Hf Hf O O O O Hf O O O O O O Hf O O Hf O O Hf O O Hf Hf O O O Y O Eu Y O O O O Y O O Y Eu Y O O O O O Y", "tags": "10001100010110110101101110011001111100011100111000100111100001000000010011211212221112221112221121211221212112211211211221221222211222112112221111111111111111111111", "positions_angstrom": [[4.34, 1.376, 9.818], [8.499, 0.38, 6.359], [6.005, 5.307, 7.951], [9.253, 5.872, 6.894], [6.567, 9.103, 12.06], [7.01, 3.739, 9.792], [2.183, 1.842, 8.14], [8.112, 10.235, 7.802], [0.698, 2.908, 6.219], [6.036, 9.251, 9.528], [9.8, 2.844, 7.066], [9.107, 5.245, 10.345], [2.781, 1.708, 9.639], [5.594, 0.103, 7.333], [2.469, 3.02, 10.628], [7.492, 9.531, 14.604], [1.512, 9.627, 7.808], [6.319, 8.185, 10.74], [10.091, 1.973, 8.403], [8.962, 6.755, 9.777], [4.49, 4.311, 9.764], [7.318, 10.379, 5.347], [7.347, 1.044, 9.551], [3.783, 3.826, 11.136], [7.629, 0.824, 12.645], [7.854, 5.862, 6.062], [1.434, 7.113, 6.045], [1.112, 9.214, 11.795], [2.757, 8.481, 9.781], [1.994, 0.681, 5.779], [9.397, 4.352, 7.433], [2.423, 9.628, 10.909], [10.093, 9.201, 11.213], [10.178, 4.885, 14.942], [8.65, 4.902, 15.365], [5.14, 7.164, 11.174], [5.011, 2.874, 6.144], [5.503, 6.865, 5.844], [4.252, 7.87, 5.852], [7.513, 7.26, 10.274], [5.11, 5.878, 13.766], [1.909, 0.495, 10.246], [9.069, 6.907, 8.157], [4.816, 9.271, 5.136], [10.023, 7.812, 10.377], [3.378, 5.263, 11.926], [9.062, 1.352, 9.648], [2.5, 8.381, 8.2], [2.096, 2.129, 6.535], [8.59, 2.023, 6.337], [4.408, 6.515, 12.44], [5.71, 4.23, 5.563], [5.738, 3.947, 8.827], [8.226, 3.947, 10.856], [9.143, 2.574, 10.724], [7.753, 9.753, 13.059], [0.452, 6.247, 14.487], [1.685, 7.072, 7.664], [0.053, 6.23, 5.926], [9.991, 10.393, 6.053], [1.025, 9.971, 6.278], [4.74, 3.014, 12.156], [6.66, 10.376, 8.514], [6.28, 5.552, 6.35], [3.852, 8.416, 7.318], [5.303, 1.534, 5.262], [3.381, 3.003, 6.11], [5.571, 2.79, 7.689], [1.128, 8.597, 5.45], [9.674, 10.482, 10.287], [5.718, 0.02, 5.709], [2.946, 6.941, 5.359], [1.081, 5.199, 20.192], [7.861, 9.695, 18.666], [6.391, 9.245, 22.044], [8.162, 5.451, 20.137], [4.307, 10.295, 20.07], [6.389, 3.998, 22.046], [3.67, 9.871, 11.88], [8.142, 3.672, 23.857], [8.141, 8.923, 23.857], [4.639, 5.112, 22.339], [9.143, 9.121, 12.514], [1.047, 0.057, 20.24], [10.011, 1.296, 19.735], [9.89, 9.246, 22.041], [1.148, 1.23, 23.804], [8.14, 10.361, 22.331], [0.769, 3.932, 18.392], [2.823, 1.123, 19.723], [6.515, 6.618, 19.681], [9.893, 1.272, 21.85], [4.642, 1.23, 23.804], [2.887, 3.999, 22.046], [3.844, 7.518, 18.211], [1.199, 2.511, 19.73], [4.641, 10.36, 22.332], [4.085, 2.522, 19.071], [1.138, 3.67, 23.864], [6.149, 8.516, 19.173], [4.922, 0.596, 13.774], [6.39, 6.522, 21.855], [2.89, 7.776, 23.436], [2.866, 3.886, 14.404], [2.89, 2.523, 23.431], [0.917, 0.12, 16.708], [9.89, 2.526, 23.432], [10.255, 1.508, 15.509], [2.354, 5.767, 13.979], [1.136, 8.923, 23.858], [1.14, 5.11, 22.339], [9.974, 6.666, 19.78], [4.65, 9.087, 16.042], [2.893, 1.276, 21.844], [5.098, 4.591, 16.375], [2.879, 6.343, 19.62], [4.636, 3.67, 23.86], [1.416, 2.583, 15.14], [4.535, 9.466, 18.184], [9.893, 3.995, 22.045], [8.133, 1.233, 23.801], [8.609, 7.94, 19.212], [1.146, 6.482, 23.808], [1.139, 10.362, 22.331], [8.236, 0.266, 20.21], [2.895, 6.526, 21.852], [2.889, 9.25, 22.049], [9.89, 6.522, 21.854], [8.142, 6.482, 23.81], [9.737, 0.069, 18.042], [3.848, 3.327, 17.346], [6.388, 1.272, 21.845], [4.641, 8.92, 23.857], [6.391, 7.774, 23.436], [9.977, 5.645, 18.022], [1.881, 2.534, 17.147], [9.89, 7.778, 23.433], [6.707, 6.111, 17.76], [2.659, 10.483, 17.95], [6.388, 2.525, 23.429], [8.142, 5.112, 22.337], [4.64, 6.479, 23.814], [9.434, 2.965, 18.525], [4.745, 5.646, 20.123], [5.044, 6.741, 16.237], [0.923, 8.85, 16.06], [1.203, 6.942, 16.877], [8.107, 4.5, 17.423], [2.571, 5.032, 18.089], [2.119, 0.696, 15.03], [4.484, 2.061, 16.039], [7.055, 2.5, 15.086], [5.207, 3.494, 14.381], [1.208, 7.504, 19.059], [6.321, 0.034, 17.698], [8.653, 2.458, 13.72], [3.388, 9.666, 14.148], [5.415, 0.866, 11.659], [7.787, 3.972, 12.392], [0.088, 3.715, 13.86], [3.233, 7.45, 13.104], [2.936, 6.515, 15.646], [0.618, 4.4, 16.208], [6.14, 0.518, 15.56]]}, "structure_after_r2SCAN": {"cell_angstrom": [10.5, 10.5, 29.0], "elements": "O Si O Si O O O O O O Si O Si O O O O Si O Si O O O Si O O Si O O O O Si Si Si O O Si O Si O O O O O O O Si Si Si O Si O Si Si O Si O O O O Si O Si Si O O O O O O Si O O Hf O O O O O O O Hf O O Hf O O Hf Hf Hf Hf O O O O O Hf O O O O O Hf O Hf Hf Hf O Hf O Hf Hf O O O Hf O Hf Hf O O O O Hf O O O O O O Hf O O Hf O O Hf O O Hf Hf O O O Y O Eu Y O O O O Y O O Y Eu Y O O O O O Y", "tags": "10001100010110110101101110011001111100011100111000100111100001000000010011211212221112221112221121211221212112211211211221221222211222112112221111111111111111111111", "positions_angstrom": [[4.325, 1.403, 9.793], [8.499, 0.38, 6.359], [6.005, 5.307, 7.951], [9.253, 5.872, 6.894], [6.577, 9.155, 12.024], [7.019, 3.735, 9.753], [2.183, 1.842, 8.14], [8.112, 10.235, 7.802], [0.698, 2.908, 6.219], [6.02, 9.258, 9.505], [9.8, 2.844, 7.066], [9.105, 5.272, 10.336], [2.761, 1.71, 9.629], [5.594, 0.103, 7.333], [2.418, 3.03, 10.586], [7.342, 9.508, 14.629], [1.512, 9.627, 7.808], [6.309, 8.212, 10.726], [10.091, 1.973, 8.403], [8.963, 6.787, 9.784], [4.453, 4.326, 9.694], [7.318, 10.379, 5.347], [7.349, 1.038, 9.554], [3.729, 3.861, 11.058], [7.497, 0.885, 12.797], [7.854, 5.862, 6.062], [1.434, 7.113, 6.045], [1.111, 9.262, 11.825], [2.71, 8.442, 9.785], [1.994, 0.681, 5.779], [9.397, 4.352, 7.433], [2.416, 9.615, 10.886], [10.076, 9.243, 11.262], [9.964, 5.037, 14.609], [8.441, 4.903, 15.007], [5.121, 7.197, 11.125], [5.011, 2.874, 6.144], [5.503, 6.865, 5.844], [4.252, 7.87, 5.852], [7.516, 7.301, 10.265], [5.051, 5.968, 13.667], [1.905, 0.482, 10.223], [9.069, 6.907, 8.157], [4.816, 9.271, 5.136], [10.006, 7.843, 10.432], [3.306, 5.303, 11.802], [9.06, 1.371, 9.655], [2.5, 8.381, 8.2], [2.096, 2.129, 6.535], [8.59, 2.023, 6.337], [4.317, 6.558, 12.35], [5.71, 4.23, 5.563], [5.738, 3.947, 8.827], [8.21, 3.977, 10.832], [9.12, 2.601, 10.719], [7.696, 9.791, 13.106], [0.192, 6.416, 14.136], [1.685, 7.072, 7.664], [0.053, 6.23, 5.926], [9.991, 10.393, 6.053], [1.025, 9.971, 6.278], [4.704, 3.074, 12.065], [6.66, 10.376, 8.514], [6.28, 5.552, 6.35], [3.852, 8.416, 7.318], [5.303, 1.534, 5.262], [3.381, 3.003, 6.11], [5.571, 2.79, 7.689], [1.128, 8.597, 5.45], [9.672, 10.507, 10.308], [5.718, 0.02, 5.709], [2.946, 6.941, 5.359], [0.705, 5.204, 19.85], [7.546, 9.682, 18.321], [6.027, 9.263, 21.685], [7.813, 5.427, 19.837], [3.941, 10.324, 19.753], [6.025, 4.016, 21.687], [3.697, 9.857, 11.799], [7.778, 3.69, 23.498], [7.777, 8.942, 23.498], [4.275, 5.13, 21.98], [9.126, 9.236, 12.568], [0.692, 0.094, 19.89], [9.659, 1.31, 19.383], [9.526, 9.264, 21.682], [0.784, 1.248, 23.445], [7.776, 10.379, 21.972], [0.384, 3.997, 18.042], [2.454, 1.176, 19.416], [6.224, 6.612, 19.34], [9.529, 1.29, 21.491], [4.278, 1.248, 23.444], [2.523, 4.017, 21.687], [3.353, 7.609, 17.881], [0.828, 2.526, 19.338], [4.277, 10.378, 21.973], [3.727, 2.599, 18.866], [0.774, 3.688, 23.505], [5.787, 8.473, 18.72], [4.735, 0.772, 13.68], [6.026, 6.54, 21.495], [2.526, 7.794, 23.077], [2.687, 3.979, 14.139], [2.526, 2.541, 23.072], [0.652, 0.262, 16.384], [9.526, 2.544, 23.073], [9.992, 1.691, 15.217], [2.088, 5.835, 13.689], [0.772, 8.941, 23.499], [0.776, 5.129, 21.98], [9.585, 6.622, 19.432], [4.438, 9.143, 15.813], [2.529, 1.294, 21.485], [4.818, 4.632, 16.222], [2.513, 6.383, 19.319], [4.272, 3.688, 23.501], [1.203, 2.74, 14.827], [4.199, 9.509, 17.918], [9.529, 4.013, 21.686], [7.769, 1.251, 23.442], [8.197, 7.942, 19.017], [0.782, 6.501, 23.449], [0.775, 10.38, 21.972], [7.909, 0.246, 19.851], [2.531, 6.544, 21.493], [2.525, 9.268, 21.69], [9.526, 6.54, 21.495], [7.778, 6.5, 23.45], [9.42, 0.062, 17.672], [3.515, 3.41, 17.158], [6.024, 1.291, 21.486], [4.277, 8.938, 23.498], [6.027, 7.792, 23.077], [9.602, 5.634, 17.68], [1.572, 2.624, 16.825], [9.526, 7.796, 23.074], [6.466, 6.103, 17.438], [2.338, 10.593, 17.62], [6.024, 2.543, 23.07], [7.778, 5.13, 21.978], [4.276, 6.497, 23.454], [9.09, 2.952, 18.125], [4.392, 5.717, 19.75], [4.813, 6.795, 15.995], [0.859, 9.02, 15.678], [0.98, 7.061, 16.611], [7.621, 4.297, 16.945], [2.228, 5.067, 17.807], [1.843, 0.868, 14.728], [4.22, 2.116, 15.898], [6.892, 2.703, 15.264], [4.956, 3.5, 14.284], [0.812, 7.531, 18.816], [5.975, 0.144, 17.533], [8.47, 2.619, 13.77], [3.118, 9.721, 14.045], [5.377, 0.908, 11.637], [7.667, 4.033, 12.321], [-0.062, 3.871, 13.532], [3.084, 7.47, 12.912], [2.709, 6.543, 15.341], [0.443, 4.583, 15.857], [5.953, 0.615, 15.429]]}, "run_times": ["melt and quench of 2 cells with the learned potential PET-MAD, 64 runs (164 atoms): 2,312 to 5,777 s each on 4 vCPUs (AMD EPYC, Intel Xeon).", "r²SCAN relaxation in VASP, 128 runs (164 atoms): 1,114 to 4,416 s each on 16 vCPUs (AMD EPYC, Intel Xeon).", "HSE06 single point in VASP, 4 runs (164 atoms): 1,417 to 2,151 s each on 16 vCPUs (AMD EPYC)."]}